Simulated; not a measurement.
{"subject": "A step of wet etching: the Si–O bond of SiF₃–OSi(OH)₃, attacked in water by HF, with 3 further water molecules", "context": "The cluster is a free molecule that stands for one site of SiO₂, with no lattice to hold it. The etchant is met in dilute HF. Clusters and etchants are crossed systematically, so this needn't be a workable etch, and one step's rate isn't a film's etch rate.", "cluster_smiles": "O[Si](O)(O)[O:2][Si:1](F)(F)F", "etchant_smiles": "[FH:3]", "numbered_atoms": "1 is the centre, 2 leaves it, and 3 or an atom like it attacks. Protons on N, O, S and halogens are free to move, so the names are of the starting forms.", "total_charge": 0, "method": {"search": "A learned potential (OrbMol-v2), with a correction for the solvent that we fitted to DFT, searched at random for the complexes, intermediates and saddles, with protons passing directly or by way of the other molecules. It kept only paths on which the named etchant breaks the named bond, though a water may bind the centre too, and which leave the cluster's other bonds whole. So an attack by another of the molecules, on another bond or on a capping group may be faster. Most of that search ran on a quicker network that we taught to copy the potential, which then refined the lowest. All structures are closed shells, so no path by way of radicals, or of the solid's own electrons and holes, was searched.", "structures_and_vibrations": "B3LYP-D4 in PySCF, in a C-PCM continuum of water with SMD's radii (but at least 2 Å for metals), then converged the lowest candidates, followed each saddle downhill to both its ends by relaxations in short steps, and gave the vibrations, by differences of its forces. Its basis is def2-SVP on H to F, and def2-TZVP on heavier atoms without the main groups' f functions, with diffuse functions on N, chalcogens and halogens. Every structure, vibration and energy here is from DFT or beyond. ", "energies": "Final energies are single points by PySCF, in the def2-TZVPD basis with density fitting, in SMD's continuum of water at 25 °C, with SMD18's radii for Br and I and at least 2 Å for each metal. Elements past Kr have def2's scalar-relativistic core potentials, and there is no other relativity, no spin–orbit coupling and no counterpoise correction. The second continuum is C-PCM, with 1.2 times the van der Waals radii (1.32 Å for H, and at least 2.4 Å for metals) and no surface tensions. The values in a vacuum are on the same structures. There most ions with two or more negative charges don't bind their last electrons, which only the basis holds in. CCSD(T) is a composite estimate of its basis limit in a vacuum, with ωB97M-V's solvation energy added: Hartree–Fock in quadruple zeta, MP2's correlation extrapolated from triple and quadruple zeta (both by PySCF), and Psi4's DLPNO-CCSD(T) less its local MP2 in triple zeta, with its normal cut-offs, but for a tight one on pairs and looser ones on triples. The bases are jun-cc-pV(n+d)Z for H, B to F and Al to Cl, cc-pwCVnZ for the d block, and aug-cc-pwCVnZ less its highest diffuse shell for the heavier p block, with core potentials from Cu on. The d block's outer cores and the heavier p block's d shells are correlated, and other cores are frozen. On 14 small reactions of ours, the local approximation was 0.014 eV (0.6% of their mean size) from canonical CCSD(T) on average, and at most 0.04 eV (3%), and bound every complex a little too weakly.", "charges_and_bond_orders": "Charges, Wiberg's bond orders (both in intrinsic atomic orbitals) and frontier levels are ωB97M-V's in SMD. Atoms are numbered by their lines in that point's own structure, and angles are in degrees.", "free_energies": "A free energy adds to each method's energy the zero-point and thermal terms of a rigid rotor and harmonic oscillator, with Grimme's free-rotor entropy for soft modes, at 1 mol/L. Each state is the lowest arrangement that was found for it, with no symmetry number or entropy of conformers, so values are for one bond. Changes of conformer and of hydrogen bonds, the moves of protons away from an intermediate's centre or within the reactants' and products' complexes, and a metal's uptake of water are all taken to be fast.", "barriers_and_rates": "The barrier is the largest rise in free energy along the path, from the separate reactants, their complex, or any intermediate that is reached before that rise's top. B3LYP-D4, with estimated thermal terms, judges which minima off the path are so reached. But where such a minimum seemed deep enough to raise the barrier, and its way in lay within about 30 kJ/mol of that top, ωB97M-V at 25 °C settles it for all methods. Every method's barrier is along the path that is lowest by ωB97M-V, which needn't be its own lowest. Rates are Eyring's, with no tunnelling or recrossing. The continuum is that of pure water at 25 °C at every temperature, which is a rough stand-in for a hot or concentrated bath, and its own entropy is counted in the energy. Bringing molecules together costs a gas's entropy here, so a barrier from the separate reactants probably grows too fast with temperature, by roughly 15 kJ/mol in 100 K, and these rates give no reliable activation energy."}, "known_errors": "These calculations missed their check against measurements, in every method. On 31 measured rates of molecules in water, ωB97M-V's barriers are 13 kJ/mol (17%) off on average, which is over a hundredfold in rate. It orders 49 of 53 clearly different pairs of molecules' rates rightly, but its differences are about as far off as the measured ones are large. Against 19 etch rates of Si, Ge and their compounds, each taken as one site's barrier, it's 27 kJ/mol (30%) off, and orders only 16 of 21 clear pairs rightly, so it doesn't predict selectivities. Its 22 activation energies are 30 kJ/mol (51%) too low on average. No molecule tested an oxidation, fluoride's attack on Si, or any bond of Si or Ge but Si–O, and nothing tested HfO₂, ZrO₂, a low-k film or any III–V compound but AlN. For Si–O bonds, ωB97M-V's barriers are 13 kJ/mol (19%) too high on average for four methylsiloxanes with H₃O⁺ and OH⁻, but 30 (30%) too low against six etch rates of silica. In our own tests, three new searches in place of the one, with an earlier and less thorough way of following them up, moved 102 barriers by 4 kJ/mol (6%) on average, 13 of them by over 10, and by at most 26. Converging and vibrating the structures again in a triple-zeta basis on every atom moved 21 smaller cases' barriers by 1.2 kJ/mol (1.4%) on average, and by at most 4. The forces leave out the grid's response. Adding it, on a finer grid, moved 34 structures' free energies by 0.3 kJ/mol on average (0.4% of a typical barrier), and by at most 3.", "separate_reactants": {"about": "The zero of every level is the cluster alone at 1 mol/L, and the etchant together with its waters at 1 mol/L, each in the continuum.", "cluster": {"centre": "Si6", "centre's_charge": 2.16, "centre's_neighbours": [{"atoms": "Si6–O5", "group": "O(Si), which leaves", "length_ang": 1.58, "bond_order": 0.79, "charge": -1.03, "hydrogen_bonds_accepted": 0}, {"atoms": "Si6–F7", "group": "F", "length_ang": 1.584, "bond_order": 0.66, "charge": -0.57, "hydrogen_bonds_accepted": 0, "angle_from_the_leaving_atom": 112}, {"atoms": "Si6–F8", "group": "F", "length_ang": 1.582, "bond_order": 0.67, "charge": -0.57, "hydrogen_bonds_accepted": 0, "angle_from_the_leaving_atom": 111}, {"atoms": "Si6–F9", "group": "F", "length_ang": 1.584, "bond_order": 0.66, "charge": -0.57, "hydrogen_bonds_accepted": 0, "angle_from_the_leaving_atom": 112}], "highest_filled_eV": -11.769, "lowest_empty_eV": 0.443, "imaginary_modes_counted_as_real_per_cm": ["36i"]}, "etchant_with_its_waters": {"molecules": "HF + 3 H₂O", "highest_filled_eV": -11.694}}, "mechanism": "associative: the centre takes a new group, and the bond breaks afterwards", "lowest_path_found": [{"point": "the reactants' complex", "molecules": "Si₂H₃O₄F₃ + HF + 3 H₂O", "free_energy_at_25_C_kJ_per_mol": {"ωB97M-V": 18.9, "PBE0-D3(BJ)": 17.5, "r²SCAN-D4": 13.3, "LC-ωPBE-D3(BJ)": 20.1, "CCSD(T)": 24.7, "ωB97M-V in C-PCM": 24.1}, "energy_without_thermal_terms_by_ωB97M-V_kJ_per_mol": -37.7, "centre": "Si6", "centre's_charge": 2.13, "centre's_neighbours": [{"atoms": "Si6–O5", "group": "O(Si), which leaves", "length_ang": 1.575, "bond_order": 0.79, "charge": -1.02, "hydrogen_bonds_accepted": 0}, {"atoms": "Si6–F7", "group": "F", "length_ang": 1.584, "bond_order": 0.66, "charge": -0.56, "hydrogen_bonds_accepted": 0, "angle_from_the_leaving_atom": 113}, {"atoms": "Si6–F8", "group": "F", "length_ang": 1.585, "bond_order": 0.66, "charge": -0.56, "hydrogen_bonds_accepted": 0, "angle_from_the_leaving_atom": 115}, {"atoms": "Si6–F9", "group": "F", "length_ang": 1.595, "bond_order": 0.65, "charge": -0.57, "hydrogen_bonds_accepted": 0, "angle_from_the_leaving_atom": 110}]}, {"point": "saddle 1", "what": "Between the two ends of its descents, Si6–F10 forms and H17 moves from F10 to O12.", "unstable_mode_per_cm": "213i", "that_mode_mostly_changes": ["Si6–F10", "O12–H17", "F10–H17"], "free_energy_at_25_C_kJ_per_mol": {"ωB97M-V": 24.3, "PBE0-D3(BJ)": 25.1, "r²SCAN-D4": 19.2, "LC-ωPBE-D3(BJ)": 27.0, "CCSD(T)": 33.9, "ωB97M-V in C-PCM": 33.9}, "energy_without_thermal_terms_by_ωB97M-V_kJ_per_mol": -34.1, "centre": "Si6", "centre's_charge": 2.1, "centre's_neighbours": [{"atoms": "Si6–O5", "group": "O(Si), which leaves", "length_ang": 1.591, "bond_order": 0.76, "charge": -1.02, "hydrogen_bonds_accepted": 0}, {"atoms": "Si6–F7", "group": "F", "length_ang": 1.594, "bond_order": 0.65, "charge": -0.57, "hydrogen_bonds_accepted": 0, "angle_from_the_leaving_atom": 118}, {"atoms": "Si6–F8", "group": "F", "length_ang": 1.619, "bond_order": 0.61, "charge": -0.6, "hydrogen_bonds_accepted": 0, "angle_from_the_leaving_atom": 104}, {"atoms": "Si6–F9", "group": "F", "length_ang": 1.591, "bond_order": 0.65, "charge": -0.57, "hydrogen_bonds_accepted": 0, "angle_from_the_leaving_atom": 117}, {"atoms": "Si6–F10", "group": "F", "length_ang": 2.305, "bond_order": 0.18, "charge": -0.59, "hydrogen_bonds_accepted": 1, "angle_from_the_leaving_atom": 82}], "other_changing_bonds": [{"atoms": "F10–H17", "length_ang": 1.138, "bond_order": 0.41}, {"atoms": "O12–H17", "length_ang": 1.21, "bond_order": 0.42}]}, {"point": "intermediate 1", "what": "an adduct", "molecules": "Si₂H₃O₄F₄⁻ + H₃O⁺ + 2 H₂O", "free_energy_at_25_C_kJ_per_mol": {"ωB97M-V": -8.0, "PBE0-D3(BJ)": -7.3, "r²SCAN-D4": -13.4, "LC-ωPBE-D3(BJ)": -7.6, "CCSD(T)": 2.5, "ωB97M-V in C-PCM": 2.7}, "energy_without_thermal_terms_by_ωB97M-V_kJ_per_mol": -77.7, "centre": "Si6", "centre's_charge": 2.06, "centre's_neighbours": [{"atoms": "Si6–O5", "group": "O(Si), which leaves", "length_ang": 1.649, "bond_order": 0.67, "charge": -1.03, "hydrogen_bonds_accepted": 0}, {"atoms": "Si6–F7", "group": "F", "length_ang": 1.631, "bond_order": 0.6, "charge": -0.6, "hydrogen_bonds_accepted": 0, "angle_from_the_leaving_atom": 120}, {"atoms": "Si6–F8", "group": "F", "length_ang": 1.628, "bond_order": 0.61, "charge": -0.6, "hydrogen_bonds_accepted": 0, "angle_from_the_leaving_atom": 120}, {"atoms": "Si6–F9", "group": "F", "length_ang": 1.684, "bond_order": 0.53, "charge": -0.64, "hydrogen_bonds_accepted": 0, "angle_from_the_leaving_atom": 93}, {"atoms": "Si6–F10", "group": "F", "length_ang": 1.727, "bond_order": 0.48, "charge": -0.6, "hydrogen_bonds_accepted": 1, "angle_from_the_leaving_atom": 90}]}, {"point": "saddle 2", "what": "Between the two ends of its descents, Si6–O11 forms and H20 moves from O13 to O12.", "unstable_mode_per_cm": "54i", "that_mode_mostly_changes": ["Si6–O11"], "free_energy_at_25_C_kJ_per_mol": {"ωB97M-V": 19.2, "PBE0-D3(BJ)": 28.1, "r²SCAN-D4": 14.8, "LC-ωPBE-D3(BJ)": 23.8, "CCSD(T)": 35.8, "ωB97M-V in C-PCM": 34.0}, "energy_without_thermal_terms_by_ωB97M-V_kJ_per_mol": -53.6, "centre": "Si6", "centre's_charge": 2.03, "centre's_neighbours": [{"atoms": "Si6–O5", "group": "O(Si), which leaves", "length_ang": 1.712, "bond_order": 0.6, "charge": -1.02, "hydrogen_bonds_accepted": 1}, {"atoms": "Si6–F7", "group": "F", "length_ang": 1.687, "bond_order": 0.52, "charge": -0.62, "hydrogen_bonds_accepted": 0, "angle_from_the_leaving_atom": 89}, {"atoms": "Si6–F8", "group": "F", "length_ang": 1.659, "bond_order": 0.57, "charge": -0.62, "hydrogen_bonds_accepted": 0, "angle_from_the_leaving_atom": 155}, {"atoms": "Si6–F9", "group": "F", "length_ang": 1.633, "bond_order": 0.58, "charge": -0.61, "hydrogen_bonds_accepted": 0, "angle_from_the_leaving_atom": 103}, {"atoms": "Si6–F10", "group": "F", "length_ang": 1.667, "bond_order": 0.54, "charge": -0.63, "hydrogen_bonds_accepted": 0, "angle_from_the_leaving_atom": 89}, {"atoms": "Si6–O11", "group": "OH₂", "length_ang": 2.644, "bond_order": 0.1, "charge": -0.68, "hydrogen_bonds_accepted": 1, "angle_from_the_leaving_atom": 77}], "other_changing_bonds": [{"atoms": "O12–H20", "length_ang": 1.439, "bond_order": 0.24}, {"atoms": "O13–H20", "length_ang": 1.062, "bond_order": 0.59}]}, {"point": "intermediate 2", "what": "an adduct", "molecules": "Si₂H₅O₅F₄⁻ + H₃O⁺ + H₂O", "free_energy_at_25_C_kJ_per_mol": {"ωB97M-V": 12.4, "PBE0-D3(BJ)": 23.3, "r²SCAN-D4": 10.8, "LC-ωPBE-D3(BJ)": 16.3, "CCSD(T)": 29.9, "ωB97M-V in C-PCM": 31.9}, "energy_without_thermal_terms_by_ωB97M-V_kJ_per_mol": -66.9, "centre": "Si6", "centre's_charge": 1.98, "centre's_neighbours": [{"atoms": "Si6–O5", "group": "O(Si), which leaves", "length_ang": 1.711, "bond_order": 0.58, "charge": -1.04, "hydrogen_bonds_accepted": 0}, {"atoms": "Si6–F7", "group": "F", "length_ang": 1.682, "bond_order": 0.53, "charge": -0.64, "hydrogen_bonds_accepted": 0, "angle_from_the_leaving_atom": 170}, {"atoms": "Si6–F8", "group": "F", "length_ang": 1.7, "bond_order": 0.5, "charge": -0.62, "hydrogen_bonds_accepted": 1, "angle_from_the_leaving_atom": 93}, {"atoms": "Si6–F9", "group": "F", "length_ang": 1.669, "bond_order": 0.54, "charge": -0.63, "hydrogen_bonds_accepted": 0, "angle_from_the_leaving_atom": 96}, {"atoms": "Si6–F10", "group": "F", "length_ang": 1.743, "bond_order": 0.45, "charge": -0.59, "hydrogen_bonds_accepted": 1, "angle_from_the_leaving_atom": 89}, {"atoms": "Si6–O11", "group": "OH₂", "length_ang": 1.953, "bond_order": 0.36, "charge": -0.68, "hydrogen_bonds_accepted": 0, "angle_from_the_leaving_atom": 87}]}, {"point": "saddle 3", "what": "Between the two ends of its descents, H17 moves from O13 to O5.", "unstable_mode_per_cm": "476i", "that_mode_mostly_changes": ["O13–H17", "O5–H17"], "free_energy_at_25_C_kJ_per_mol": {"ωB97M-V": -1.4, "PBE0-D3(BJ)": 9.8, "r²SCAN-D4": -5.1, "LC-ωPBE-D3(BJ)": 0.6, "CCSD(T)": 15.3, "ωB97M-V in C-PCM": 14.7}, "energy_without_thermal_terms_by_ωB97M-V_kJ_per_mol": -68.0, "note": "By ωB97M-V, with the thermal terms, it lies under a neighbouring minimum, and so is no barrier from that side.", "centre": "Si6", "centre's_charge": 1.99, "centre's_neighbours": [{"atoms": "Si6–O5", "group": "OH(Si), which leaves", "length_ang": 1.819, "bond_order": 0.45, "charge": -0.92, "hydrogen_bonds_accepted": 0}, {"atoms": "Si6–F7", "group": "F", "length_ang": 1.695, "bond_order": 0.5, "charge": -0.62, "hydrogen_bonds_accepted": 0, "angle_from_the_leaving_atom": 87}, {"atoms": "Si6–F8", "group": "F", "length_ang": 1.666, "bond_order": 0.55, "charge": -0.63, "hydrogen_bonds_accepted": 0, "angle_from_the_leaving_atom": 93}, {"atoms": "Si6–F9", "group": "F", "length_ang": 1.673, "bond_order": 0.54, "charge": -0.63, "hydrogen_bonds_accepted": 0, "angle_from_the_leaving_atom": 172}, {"atoms": "Si6–F10", "group": "F", "length_ang": 1.67, "bond_order": 0.53, "charge": -0.64, "hydrogen_bonds_accepted": 0, "angle_from_the_leaving_atom": 88}, {"atoms": "Si6–O11", "group": "OH₂", "length_ang": 1.93, "bond_order": 0.37, "charge": -0.69, "hydrogen_bonds_accepted": 0, "angle_from_the_leaving_atom": 85}], "other_changing_bonds": [{"atoms": "O5–H17", "length_ang": 1.206, "bond_order": 0.41}, {"atoms": "O13–H17", "length_ang": 1.209, "bond_order": 0.41}]}, {"point": "intermediate 3", "what": "an adduct", "molecules": "Si₂H₆O₅F₄ + 2 H₂O", "free_energy_at_25_C_kJ_per_mol": {"ωB97M-V": -7.8, "PBE0-D3(BJ)": 5.2, "r²SCAN-D4": -7.5, "LC-ωPBE-D3(BJ)": -4.1, "CCSD(T)": 4.7, "ωB97M-V in C-PCM": 3.8}, "energy_without_thermal_terms_by_ωB97M-V_kJ_per_mol": -74.6, "centre": "Si6", "centre's_charge": 2.01, "centre's_neighbours": [{"atoms": "Si6–O5", "group": "OH(Si), which leaves", "length_ang": 1.893, "bond_order": 0.39, "charge": -0.85, "hydrogen_bonds_accepted": 0}, {"atoms": "Si6–F7", "group": "F", "length_ang": 1.663, "bond_order": 0.55, "charge": -0.63, "hydrogen_bonds_accepted": 0, "angle_from_the_leaving_atom": 89}, {"atoms": "Si6–F8", "group": "F", "length_ang": 1.661, "bond_order": 0.55, "charge": -0.63, "hydrogen_bonds_accepted": 0, "angle_from_the_leaving_atom": 176}, {"atoms": "Si6–F9", "group": "F", "length_ang": 1.678, "bond_order": 0.51, "charge": -0.62, "hydrogen_bonds_accepted": 0, "angle_from_the_leaving_atom": 85}, {"atoms": "Si6–F10", "group": "F", "length_ang": 1.666, "bond_order": 0.53, "charge": -0.63, "hydrogen_bonds_accepted": 0, "angle_from_the_leaving_atom": 87}, {"atoms": "Si6–O11", "group": "OH₂", "length_ang": 1.888, "bond_order": 0.4, "charge": -0.69, "hydrogen_bonds_accepted": 0, "angle_from_the_leaving_atom": 88}], "imaginary_modes_counted_as_real_per_cm": ["11i"]}, {"point": "saddle 4", "what": "Between the two ends of its descents, Si6–O5 breaks.", "unstable_mode_per_cm": "43i", "that_mode_mostly_changes": ["O5–Si6"], "free_energy_at_25_C_kJ_per_mol": {"ωB97M-V": 15.9, "PBE0-D3(BJ)": 20.1, "r²SCAN-D4": 12.1, "LC-ωPBE-D3(BJ)": 18.3, "CCSD(T)": 24.2, "ωB97M-V in C-PCM": 25.8}, "energy_without_thermal_terms_by_ωB97M-V_kJ_per_mol": -52.5, "centre": "Si6", "centre's_charge": 2.07, "centre's_neighbours": [{"atoms": "Si6–O5", "group": "OH(Si), which leaves", "length_ang": 3.106, "bond_order": 0.03, "charge": -0.9, "hydrogen_bonds_accepted": 0}, {"atoms": "Si6–F7", "group": "F", "length_ang": 1.635, "bond_order": 0.6, "charge": -0.6, "hydrogen_bonds_accepted": 0, "angle_from_the_leaving_atom": 69}, {"atoms": "Si6–F8", "group": "F", "length_ang": 1.664, "bond_order": 0.55, "charge": -0.63, "hydrogen_bonds_accepted": 0, "angle_from_the_leaving_atom": 86}, {"atoms": "Si6–F9", "group": "F", "length_ang": 1.621, "bond_order": 0.6, "charge": -0.6, "hydrogen_bonds_accepted": 0, "angle_from_the_leaving_atom": 177}, {"atoms": "Si6–F10", "group": "F", "length_ang": 1.663, "bond_order": 0.55, "charge": -0.63, "hydrogen_bonds_accepted": 0, "angle_from_the_leaving_atom": 83}, {"atoms": "Si6–O11", "group": "OH₂", "length_ang": 1.737, "bond_order": 0.55, "charge": -0.72, "hydrogen_bonds_accepted": 0, "angle_from_the_leaving_atom": 73}]}, {"point": "the products' complex", "molecules": "SiHOF₄⁻ + SiH₄O₄ + H₃O⁺ + H₂O", "free_energy_at_25_C_kJ_per_mol": {"ωB97M-V": 6.9, "PBE0-D3(BJ)": 8.1, "r²SCAN-D4": 1.2, "LC-ωPBE-D3(BJ)": 9.9, "CCSD(T)": 16.6, "ωB97M-V in C-PCM": 20.7}, "energy_without_thermal_terms_by_ωB97M-V_kJ_per_mol": -67.2, "centre": "Si6", "centre's_charge": 2.06, "centre's_neighbours": [{"atoms": "Si6–O5", "group": "OH(Si), which leaves", "length_ang": 4.165, "bond_order": 0, "charge": -0.92, "hydrogen_bonds_accepted": 0}, {"atoms": "Si6–F7", "group": "F", "length_ang": 1.702, "bond_order": 0.49, "charge": -0.61, "hydrogen_bonds_accepted": 1}, {"atoms": "Si6–F8", "group": "F", "length_ang": 1.644, "bond_order": 0.58, "charge": -0.58, "hydrogen_bonds_accepted": 1}, {"atoms": "Si6–F9", "group": "F", "length_ang": 1.677, "bond_order": 0.54, "charge": -0.64, "hydrogen_bonds_accepted": 0}, {"atoms": "Si6–F10", "group": "F", "length_ang": 1.627, "bond_order": 0.61, "charge": -0.6, "hydrogen_bonds_accepted": 0}, {"atoms": "Si6–O11", "group": "OH", "length_ang": 1.672, "bond_order": 0.68, "charge": -0.86, "hydrogen_bonds_accepted": 1}]}], "barrier": {"at_25_C_kJ_per_mol": {"ωB97M-V": 27.2, "PBE0-D3(BJ)": 35.4, "r²SCAN-D4": 28.3, "LC-ωPBE-D3(BJ)": 31.3, "CCSD(T)": 35.8, "ωB97M-V in C-PCM": 34.0}, "range_over_the_methods_kJ_per_mol": 8.6, "that_range_as_percent_of_ωB97M-V's_barrier": 32, "by_ωB97M-V_it_runs": "from intermediate 1 to saddle 2", "its_parts_by_ωB97M-V_kJ_per_mol": {"energy_in_a_vacuum": 74.4, "the_continuum": -50.3, "zero_point_energy": -0.6, "thermal_enthalpy": -2.7, "minus_T_times_entropy": 6.4}, "the_same_rise_by_the_structures'_B3LYP-D4_kJ_per_mol": 34.7}, "rates": [{"celsius": 25, "barrier_by_ωB97M-V_kJ_per_mol": 27.2, "log10_of_the_rate_per_second_with_1_mol_per_L_of_etchant": {"ωB97M-V": 8.0, "PBE0-D3(BJ)": 6.6, "r²SCAN-D4": 7.8, "LC-ωPBE-D3(BJ)": 7.3, "CCSD(T)": 6.5, "ωB97M-V in C-PCM": 6.8}}, {"celsius": 80, "barrier_by_ωB97M-V_kJ_per_mol": 34.9, "log10_of_the_rate_per_second_with_1_mol_per_L_of_etchant": {"ωB97M-V": 7.7, "PBE0-D3(BJ)": 7.0, "r²SCAN-D4": 8.5, "LC-ωPBE-D3(BJ)": 7.3, "CCSD(T)": 5.8, "ωB97M-V in C-PCM": 6.1}}], "net_reaction": {"about": "That bond's reaction with the neutral reagent, between separate molecules in the continuum with no explicit water, each at 1 mol/L but for water, which is pure. Against eight measured equilibria, ωB97M-V's net reactions are 28 kJ/mol (109%) too favourable for the four in which HF replaces a borate's OH, and 6 (47%) off on average for the rest. Against the NBS tables (Wagman et al., J. Phys. Chem. Ref. Data 11, Suppl. 2, 1982), ωB97M-V in SMD hydrates a lone HF 14 kJ/mol (43%) too weakly, and a water 4 kJ/mol (16%) too strongly, which by itself makes the side with HF too high.", "smiles": "F + O[Si](O)(O)O[Si](F)(F)F >> F[Si](F)(F)F + O[Si](O)(O)O", "free_energy_at_25_C_kJ_per_mol": {"ωB97M-V": -12.5, "PBE0-D3(BJ)": -11.0, "r²SCAN-D4": -15.7, "LC-ωPBE-D3(BJ)": -8.5, "CCSD(T)": -12.9, "ωB97M-V in C-PCM": -8.7}, "energy_without_thermal_terms_by_ωB97M-V_kJ_per_mol": -4.9}, "starts_in_the_search": 9806, "series": ["Si–OSi(OH)₃, with OH or F on the centre, in which what changes is the number of F groups on the centre", "SiF–OSi(OH)₃, with F or OSi(OH)₃ on the centre, in which what changes is the number of OSi(OH)₃ groups on the centre", "SiF₃ bound to another Si through O, in which what changes is the group that leaves", "SiF₃ bound to a glass's dopant through O, in which what changes is the group that leaves", "MF₃–OM(OH)₃, in which what changes is the element M", "MF₃–OSi(OH)₃, in which what changes is the element M", "SiF₃–OSi(OH)₃ with each etchant"], "structures_ang": {"the separate cluster": ["O -0.281 1.280 1.276", "Si -0.908 -0.029 0.536", "O -2.305 0.234 -0.246", "O -1.263 -1.268 1.523", "O 0.275 -0.456 -0.522", "Si 1.671 -0.263 -1.237", "F 1.926 1.240 -1.670", "F 1.758 -1.148 -2.545", "F 2.882 -0.685 -0.307", "H -0.795 1.749 1.951", "H -2.367 0.950 -0.896", "H -0.592 -1.604 2.136"], "the reactants' complex": ["O -1.843 0.533 -1.248", "Si -1.474 -0.975 -0.773", "O -2.813 -1.900 -0.687", "O -0.398 -1.709 -1.739", "O -0.902 -0.924 0.766", "Si -0.661 -0.428 2.242", "F -0.028 -1.533 3.184", "F 0.177 0.910 2.371", "F -2.059 -0.080 2.926", "F 1.548 -0.185 -2.694", "O 1.964 1.006 -0.695", "O 1.987 -0.913 1.187", "O -0.268 2.538 -0.327", "H -1.294 1.297 -0.938", "H -3.206 -2.239 -1.505", "H 0.327 -1.175 -2.147", "H 1.750 0.377 -1.790", "H 1.185 1.588 -0.513", "H 1.986 0.325 0.031", "H 2.731 -0.879 1.808", "H 2.037 -1.794 0.784", "H -0.282 3.367 -0.832", "H -0.462 2.792 0.591"], "saddle 1": ["O -1.466 -3.021 0.578", "Si -1.089 -1.457 0.307", "O -1.067 -0.634 1.709", "O -2.149 -0.863 -0.770", "O 0.415 -1.460 -0.340", "Si 1.997 -1.628 -0.305", "F 2.848 -0.564 0.521", "F 2.225 -2.922 0.640", "F 2.708 -2.150 -1.629", "F 1.893 0.220 -1.679", "O -1.924 1.769 -1.435", "O 0.671 1.971 -0.703", "O 0.706 1.413 1.935", "H -2.371 -3.257 0.830", "H -0.443 0.124 1.828", "H -2.113 0.095 -1.009", "H 1.290 1.065 -1.214", "H -2.518 2.369 -0.954", "H -2.083 1.951 -2.375", "H 0.683 1.831 0.282", "H -0.282 1.925 -0.981", "H 1.584 1.097 2.207", "H 0.484 2.125 2.557"], "intermediate 1": ["O -1.867 -2.098 -1.587", "Si -1.214 -0.842 -0.779", "O -1.765 -0.767 0.770", "O -1.573 0.505 -1.643", "O 0.392 -0.834 -0.659", "Si 1.669 -1.674 -0.041", "F 1.887 -1.775 1.572", "F 2.780 -2.315 -1.044", "F 0.828 -3.132 -0.021", "F 2.603 -0.221 -0.019", "O -0.391 0.987 2.417", "O -0.021 2.738 -1.189", "O 1.333 1.919 0.797", "H -1.815 -2.985 -1.199", "H -2.714 -0.854 0.950", "H -2.487 0.680 -1.917", "H 1.869 1.140 0.483", "H -0.920 0.323 1.917", "H 0.026 0.495 3.142", "H 0.802 2.271 -0.024", "H -0.599 1.980 -1.442", "H 0.535 2.913 -1.965", "H 0.642 1.546 1.479"], "saddle 2": ["O -1.255 -1.677 0.010", "Si -0.188 -1.427 1.243", "O 1.031 -2.512 1.223", "O -0.848 -1.673 2.716", "O 0.371 0.077 0.981", "Si -0.320 1.636 1.126", "F -1.728 0.931 1.733", "F -1.251 2.922 0.644", "F 0.260 2.171 2.555", "F 0.905 2.223 0.159", "O -1.313 0.760 -1.164", "O 2.329 -0.143 -0.953", "O 0.692 0.560 -2.701", "H -1.759 -2.502 -0.050", "H 1.579 -2.588 0.427", "H -1.525 -1.035 2.990", "H 1.776 0.053 -0.158", "H -1.547 -0.161 -0.901", "H -2.128 1.181 -1.480", "H 1.444 0.255 -2.016", "H 3.100 0.443 -0.893", "H 0.554 -0.157 -3.347", "H -0.178 0.661 -2.143"], "intermediate 2": ["O 0.041 2.256 0.541", "Si 1.106 1.115 1.084", "O 1.059 1.251 2.716", "O 2.641 1.411 0.583", "O 0.567 -0.276 0.511", "Si 0.975 -1.572 -0.529", "F 1.174 -2.743 -1.721", "F 2.396 -0.802 -1.058", "F 1.773 -2.472 0.629", "F -0.550 -2.319 -0.135", "O 0.026 -0.598 -1.930", "O -1.874 1.053 -0.883", "O -2.556 -0.919 0.505", "H 0.083 3.165 0.873", "H 1.739 0.796 3.236", "H 2.921 0.806 -0.130", "H -1.758 -1.522 0.332", "H -0.310 -1.151 -2.654", "H -0.707 0.011 -1.651", "H -1.286 1.672 -0.376", "H -2.524 1.583 -1.370", "H -2.574 -0.707 1.457", "H -2.363 -0.038 -0.030"], "saddle 3": ["O 3.009 -1.331 0.580", "Si 2.109 0.005 0.312", "O 2.562 1.139 1.388", "O 2.381 0.731 -1.124", "O 0.496 -0.329 0.524", "Si -0.456 -1.593 -0.375", "F 0.899 -1.778 -1.375", "F 0.041 -2.817 0.640", "F -1.363 -2.596 -1.360", "F -1.777 -1.203 0.570", "O -0.961 -0.149 -1.552", "O -2.319 1.848 -0.409", "O -0.768 1.355 1.701", "H 2.766 -2.140 0.104", "H 2.645 0.903 2.323", "H 2.026 0.291 -1.912", "H -0.140 0.479 1.153", "H -1.497 0.598 -1.155", "H -1.440 -0.449 -2.342", "H -2.235 2.715 -0.838", "H -3.274 1.688 -0.327", "H -1.439 1.645 1.022", "H -1.264 0.987 2.452"], "intermediate 3": ["O 0.300 1.700 1.520", "Si 1.376 0.713 0.827", "O 2.435 1.431 -0.178", "O 2.321 0.040 1.967", "O 0.577 -0.531 0.021", "Si -0.245 -0.506 -1.684", "F 1.237 -0.786 -2.385", "F -1.049 -0.436 -3.136", "F -0.023 1.156 -1.616", "F -0.568 -2.123 -1.446", "O -1.882 -0.188 -0.799", "O -2.158 2.115 0.434", "O 0.771 -2.838 1.068", "H -0.583 1.890 1.119", "H 2.086 1.764 -1.019", "H 1.934 -0.219 2.817", "H 0.665 -1.476 0.436", "H -2.209 -0.897 -0.221", "H -2.030 0.693 -0.335", "H -2.888 2.177 1.071", "H -2.256 2.881 -0.157", "H 1.689 -3.064 1.288", "H 0.498 -3.495 0.406"], "saddle 4": ["O -3.583 0.315 0.962", "Si -2.028 0.373 0.467", "O -1.303 1.535 1.384", "O -2.006 0.677 -1.125", "O -1.187 -1.003 0.733", "Si 1.677 -1.923 -0.038", "F 0.772 -3.182 0.482", "F 1.071 -2.130 -1.574", "F 3.167 -2.460 -0.384", "F 2.012 -1.520 1.539", "O 1.597 -0.216 -0.346", "O 0.406 0.786 -2.428", "O 1.435 1.590 1.374", "H -4.220 -0.215 0.459", "H -1.710 2.414 1.437", "H -1.153 0.718 -1.619", "H -1.135 -1.354 1.635", "H 1.188 0.145 -1.198", "H 1.586 0.515 0.412", "H 0.694 1.682 -2.667", "H 0.457 0.266 -3.248", "H 1.806 1.345 2.237", "H 0.457 1.640 1.506"], "the products' complex": ["O 0.909 0.096 1.567", "Si -0.649 -0.032 2.043", "O -0.838 0.591 3.531", "O -1.506 0.921 1.002", "O -1.185 -1.571 2.033", "Si 0.215 -1.855 -1.879", "F 1.296 -1.154 -0.768", "F -0.672 -2.412 -0.613", "F -0.864 -2.565 -2.950", "F 1.419 -2.805 -2.423", "O -0.063 -0.332 -2.511", "O -0.287 1.844 -1.129", "O 1.811 2.404 0.192", "H 1.158 -0.403 0.757", "H -0.471 0.131 4.301", "H -2.475 0.947 1.044", "H -1.086 -2.069 1.201", "H -0.142 1.016 -1.702", "H -0.690 -0.305 -3.251", "H 0.618 2.108 -0.700", "H -0.852 1.539 -0.351", "H 1.694 1.680 0.845", "H 2.662 2.229 -0.240"]}, "run_times": ["search by a learned potential (OrbMol-v2) plus a model of solvation, 3 runs (11 to 23 atoms): 83 to 1,771 s each on 16 vCPUs (AMD EPYC, Intel Xeon).", "convergence of saddles, with the descents to their ends, by B3LYP-D4 in C-PCM water, in PySCF, 6 runs (23 atoms): 366 to 941 s each on 8 vCPUs (AMD EPYC).", "relaxation of the lowest candidates by B3LYP-D4 in C-PCM water, in PySCF, 5 runs (23 atoms): 299 to 435 s each on 8 vCPUs (AMD EPYC).", "vibrations by B3LYP-D4 in C-PCM water, in PySCF, 10 runs (12 to 23 atoms): 113 to 1,044 s each on 16 vCPUs (AMD EPYC, Intel Xeon).", "relaxation of the lowest candidates by B3LYP-D4 in C-PCM water, in PySCF, 5 runs (2 to 12 atoms): 12 to 435 s each on 4 vCPUs (AMD EPYC, Intel Xeon).", "vibrations by B3LYP-D4 in C-PCM water, in PySCF, 4 runs (2 to 11 atoms): 7 to 113 s each on 4 vCPUs (AMD EPYC).", "search by a learned potential (OrbMol-v2) plus a model of solvation, 3 runs (2 to 9 atoms): 11 to 208 s each on 4 vCPUs (AMD EPYC, Intel Xeon).", "def2-TZVPD single points in PySCF, in four functionals in SMD water, and in ωB97M-V also in C-PCM and a vacuum, 14 runs (2 to 23 atoms): 11 to 1,049 s each on 4 vCPUs (AMD EPYC, Intel Xeon)."]}